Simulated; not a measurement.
{"material": "amorphous Zr₀.₇Al₀.₃O₁.₃₅N₀.₃₄ on GaN", "family": "amorphous insulators on GaN and silicon carbide", "design": {"channel": "GaN", "host": "Zr", "guest": "Al", "share": 0.3, "nitrogen": 0.2}, "what": "one periodic stack of amorphous Zr₀.₇Al₀.₃O₁.₃₅N₀.₃₄ and GaN(0001), with two interfaces", "formula": "Al13Ga120Zr30H18N137O63", "method": "Quenched from the melt with the learned potential PET-MAD, and partly relaxed in r²SCAN with the channel's inner planes held. The barriers use this stack's line-up, HSE06 edges for the channel, and dielectric-dependent PBE0 edges for the vibrating glass. The channel is two mirrored halves, whose backs are capped with hydrogen and face each other across a gap.", "check_against_measurements": {"summary": "Barriers for holes were compared with 18 photoemission values from three groups, mostly of simple oxides on GaN. A change of insulator within one group's values was 0.63 eV off, against 1.03 eV for predicting no change, but among the metal oxides alone it was hardly better than predicting no change. Barriers for electrons failed the same check (1.6 eV off, no better than no change), and oxynitrides, the interface's own dipole and the other properties are unchecked.", "properties": {"barrier for holes": {"bar": "missed, with an error in a change of 0.63 eV, where 0.5 was allowed and predicting no change gives 1.03", "least_change_taken_as_resolved": "0.65 eV"}}, "failed": {"barrier for electrons": "an error in a change of 1.63 eV, against a bar of 0.50 and 1.60 for predicting no change"}}, "known_limit": "Against 12 measured cases on GaN and SiC, ten of this method's conduction edges were within about 0.8 eV, as often high as low. MgO's was about 3 eV too low, and that of an oxide of Al and Ti 1.5 eV too high. So a change in the barrier for electrons between insulators was no better than predicting none.", "caveats": ["By our own rule, a cell is partly crystallised if its cations' strongest Bragg peak is over half a perfect crystal's. Glassy ones have 0.15 to 0.4 of it, and some lie between.", "The hybrid's gaps of these glasses can miss those of real films by about 2 eV either way. Silica's is 9.9 eV against a measured 8.9 (Afanas'ev and Stesmans, 2000), and MgO's barriers on GaN are 2.3 eV for holes and 0.1 for electrons, against a measured 1.2 and 2.8 (Supardan and colleagues, 2019)."], "against_photoemission": "This very pair wasn't compared. In the check's ZrO₂ on GaN, the insulator's conduction edge over the channel's valence edge is 0.32 eV below one group's measured value, and the barrier for holes is 0.75 eV above one group's measured value. Nitrogen moves the valence edge, and this design may miss by another amount.", "quench_ps": 13.8, "partly_crystallised": false, "strongest_bragg_peak_of_the_cations": 0.248, "barriers_ev": {"electrons": 1.06, "holes": 0.267}, "r2scan_gap_at_one_k_point_ev": 2.204, "largest_force_left_ev_angstrom": 0.06, "structure_from_learned_potential": {"lattice_angstrom": [[9.567, 5.524, 0.0], [-9.567, 5.524, 0.0], [0.0, 0.0, 45.94]], "sites_fractional": [["Ga", 0.9997, 0.5036, 0.6104], ["Ga", 0.163, 0.8367, 0.6113], ["Ga", 0.9964, 0.0024, 0.61], ["Ga", 0.1641, 0.3333, 0.6108], ["Ga", 0.3316, 0.667, 0.6083], ["Ga", 0.3298, 0.17, 0.6142], ["Ga", 0.4997, 0.5054, 0.6101], ["Ga", 0.6667, 0.8374, 0.6109], ["Ga", 0.5018, 0.0083, 0.6075], ["Ga", 0.665, 0.338, 0.6098], ["Ga", 0.8283, 0.6712, 0.6089], ["Ga", 0.8312, 0.1682, 0.6103], ["N", 0.1654, 0.6708, 0.5963], ["N", 0.3307, 0.0039, 0.5974], ["N", 0.1658, 0.1686, 0.5968], ["N", 0.3327, 0.5018, 0.5962], ["N", 0.4987, 0.837, 0.597], ["N", 0.4963, 0.3353, 0.5973], ["N", 0.6641, 0.6706, 0.5957], ["N", 0.8302, 0.0029, 0.5959], ["N", 0.6677, 0.1726, 0.5958], ["N", 0.8334, 0.5049, 0.5972], ["N", 0.998, 0.8348, 0.5964], ["N", 0.9963, 0.3357, 0.5969], ["Ga", 0.1663, 0.6675, 0.5539], ["Ga", 0.3322, 0.0011, 0.5545], ["Ga", 0.1672, 0.1669, 0.5546], ["Ga", 0.3332, 0.4994, 0.5539], ["Ga", 0.5003, 0.8336, 0.5539], ["Ga", 0.4988, 0.333, 0.5547], ["Ga", 0.6661, 0.6672, 0.5537], ["Ga", 0.8329, 0.0002, 0.554], ["Ga", 0.6677, 0.1679, 0.5535], ["Ga", 0.8338, 0.5006, 0.5541], ["Ga", 0.0002, 0.8338, 0.554], ["Ga", 0.9996, 0.3334, 0.5544], ["N", 0.0, 0.5, 0.5403], ["N", 0.1667, 0.8333, 0.5403], ["N", 0.0, 0.0, 0.5403], ["N", 0.1667, 0.3333, 0.5403], ["N", 0.3333, 0.6667, 0.5403], ["N", 0.3333, 0.1667, 0.5403], ["N", 0.5, 0.5, 0.5403], ["N", 0.6667, 0.8333, 0.5403], ["N", 0.5, 0.0, 0.5403], ["N", 0.6667, 0.3333, 0.5403], ["N", 0.8333, 0.6667, 0.5403], ["N", 0.8333, 0.1667, 0.5403], ["Ga", 0.0, 0.5, 0.4977], ["Ga", 0.1667, 0.8333, 0.4977], ["Ga", 0.0, 0.0, 0.4977], ["Ga", 0.1667, 0.3333, 0.4977], ["Ga", 0.3333, 0.6667, 0.4977], ["Ga", 0.3333, 0.1667, 0.4977], ["Ga", 0.5, 0.5, 0.4977], ["Ga", 0.6667, 0.8333, 0.4977], ["Ga", 0.5, 0.0, 0.4977], ["Ga", 0.6667, 0.3333, 0.4977], ["Ga", 0.8333, 0.6667, 0.4977], ["Ga", 0.8333, 0.1667, 0.4977], ["N", 0.1667, 0.6667, 0.4837], ["N", 0.3333, 1.0, 0.4837], ["N", 0.1667, 0.1667, 0.4837], ["N", 0.3333, 0.5, 0.4837], ["N", 0.5, 0.8333, 0.4837], ["N", 0.5, 0.3333, 0.4837], ["N", 0.6667, 0.6667, 0.4837], ["N", 0.8333, 1.0, 0.4837], ["N", 0.6667, 0.1667, 0.4837], ["N", 0.8333, 0.5, 0.4837], ["N", 0.0, 0.8333, 0.4837], ["N", 1.0, 0.3333, 0.4837], ["Ga", 0.1667, 0.6667, 0.4411], ["Ga", 0.3333, 1.0, 0.4411], ["Ga", 0.1667, 0.1667, 0.4411], ["Ga", 0.3333, 0.5, 0.4411], ["Ga", 0.5, 0.8333, 0.4411], ["Ga", 0.5, 0.3333, 0.4411], ["Ga", 0.6667, 0.6667, 0.4411], ["Ga", 0.8333, 1.0, 0.4411], ["Ga", 0.6667, 0.1667, 0.4411], ["Ga", 0.8333, 0.5, 0.4411], ["Ga", 0.0, 0.8333, 0.4411], ["Ga", 1.0, 0.3333, 0.4411], ["N", 0.0, 0.5, 0.4272], ["N", 0.1667, 0.8333, 0.4272], ["N", 0.0, 0.0, 0.4272], ["N", 0.1667, 0.3333, 0.4272], ["N", 0.3333, 0.6667, 0.4272], ["N", 0.3333, 0.1667, 0.4272], ["N", 0.5, 0.5, 0.4272], ["N", 0.6667, 0.8333, 0.4272], ["N", 0.5, 0.0, 0.4272], ["N", 0.6667, 0.3333, 0.4272], ["N", 0.8333, 0.6667, 0.4272], ["N", 0.8333, 0.1667, 0.4272], ["Ga", 0.0, 0.5, 0.3846], ["Ga", 0.1667, 0.8333, 0.3846], ["Ga", 0.0, 0.0, 0.3846], ["Ga", 0.1667, 0.3333, 0.3846], ["Ga", 0.3333, 0.6667, 0.3846], ["Ga", 0.3333, 0.1667, 0.3846], ["Ga", 0.5, 0.5, 0.3846], ["Ga", 0.6667, 0.8333, 0.3846], ["Ga", 0.5, 0.0, 0.3846], ["Ga", 0.6667, 0.3333, 0.3846], ["Ga", 0.8333, 0.6667, 0.3846], ["Ga", 0.8333, 0.1667, 0.3846], ["N", 0.1667, 0.6667, 0.3707], ["N", 0.3333, 1.0, 0.3707], ["N", 0.1667, 0.1667, 0.3707], ["N", 0.3333, 0.5, 0.3707], ["N", 0.5, 0.8333, 0.3707], ["N", 0.5, 0.3333, 0.3707], ["N", 0.6667, 0.6667, 0.3707], ["N", 0.8333, 1.0, 0.3707], ["N", 0.6667, 0.1667, 0.3707], ["N", 0.8333, 0.5, 0.3707], ["N", 0.0, 0.8333, 0.3707], ["N", 1.0, 0.3333, 0.3707], ["H", 0.3333, 1.0, 0.3485], ["H", 0.1667, 0.1667, 0.3485], ["H", 0.3333, 0.5, 0.3485], ["H", 0.5, 0.8333, 0.3485], ["H", 0.6667, 0.6667, 0.3485], ["H", 0.6667, 0.1667, 0.3485], ["H", 0.8333, 0.5, 0.3485], ["H", 0.0, 0.8333, 0.3485], ["H", 1.0, 0.3333, 0.3485], ["Ga", 0.003, 0.5023, 0.0016], ["Ga", 0.172, 0.8355, 0.9997], ["Ga", 0.0022, 0.9973, 0.9996], ["Ga", 0.165, 0.3302, 0.0025], ["Ga", 0.3317, 0.6647, 0.9982], ["Ga", 0.3383, 0.1692, 0.9999], ["Ga", 0.4962, 0.4992, 0.0009], ["Ga", 0.6647, 0.8333, 0.9989], ["Ga", 0.5042, 0.0046, 0.0031], ["Ga", 0.6752, 0.3413, 0.9972], ["Ga", 0.8286, 0.668, 0.9982], ["Ga", 0.8425, 0.1684, 0.0002], ["N", 0.1699, 0.67, 0.0138], ["N", 0.3351, 0.0024, 0.0145], ["N", 0.1687, 0.1637, 0.0139], ["N", 0.331, 0.4982, 0.0148], ["N", 0.499, 0.8325, 0.0136], ["N", 0.5047, 0.3354, 0.0135], ["N", 0.6635, 0.6669, 0.0132], ["N", 0.8345, 0.9971, 0.0135], ["N", 0.6763, 0.1743, 0.013], ["N", 0.8358, 0.5068, 0.0136], ["N", 0.0007, 0.8308, 0.0127], ["N", 0.0013, 0.333, 0.0152], ["Ga", 0.1676, 0.6673, 0.0563], ["Ga", 0.3328, 0.0002, 0.0569], ["Ga", 0.1672, 0.1661, 0.0566], ["Ga", 0.3334, 0.5004, 0.0568], ["Ga", 0.4996, 0.8321, 0.0563], ["Ga", 0.5012, 0.3336, 0.0561], ["Ga", 0.6667, 0.667, 0.0562], ["Ga", 0.8335, 0.9993, 0.0563], ["Ga", 0.6689, 0.169, 0.0562], ["Ga", 0.833, 0.5009, 0.056], ["Ga", 0.9999, 0.8325, 0.0559], ["Ga", 0.9997, 0.333, 0.0572], ["N", 0.0, 0.5, 0.0705], ["N", 0.1667, 0.8333, 0.0705], ["N", 0.0, 0.0, 0.0705], ["N", 0.1667, 0.3333, 0.0705], ["N", 0.3333, 0.6667, 0.0705], ["N", 0.3333, 0.1667, 0.0705], ["N", 0.5, 0.5, 0.0705], ["N", 0.6667, 0.8333, 0.0705], ["N", 0.5, 0.0, 0.0705], ["N", 0.6667, 0.3333, 0.0705], ["N", 0.8333, 0.6667, 0.0705], ["N", 0.8333, 0.1667, 0.0705], ["Ga", 0.0, 0.5, 0.1131], ["Ga", 0.1667, 0.8333, 0.1131], ["Ga", 0.0, 0.0, 0.1131], ["Ga", 0.1667, 0.3333, 0.1131], ["Ga", 0.3333, 0.6667, 0.1131], ["Ga", 0.3333, 0.1667, 0.1131], ["Ga", 0.5, 0.5, 0.1131], ["Ga", 0.6667, 0.8333, 0.1131], ["Ga", 0.5, 0.0, 0.1131], ["Ga", 0.6667, 0.3333, 0.1131], ["Ga", 0.8333, 0.6667, 0.1131], ["Ga", 0.8333, 0.1667, 0.1131], ["N", 0.1667, 0.6667, 0.127], ["N", 0.3333, 1.0, 0.127], ["N", 0.1667, 0.1667, 0.127], ["N", 0.3333, 0.5, 0.127], ["N", 0.5, 0.8333, 0.127], ["N", 0.5, 0.3333, 0.127], ["N", 0.6667, 0.6667, 0.127], ["N", 0.8333, 1.0, 0.127], ["N", 0.6667, 0.1667, 0.127], ["N", 0.8333, 0.5, 0.127], ["N", 0.0, 0.8333, 0.127], ["N", 1.0, 0.3333, 0.127], ["Ga", 0.1667, 0.6667, 0.1696], ["Ga", 0.3333, 1.0, 0.1696], ["Ga", 0.1667, 0.1667, 0.1696], ["Ga", 0.3333, 0.5, 0.1696], ["Ga", 0.5, 0.8333, 0.1696], ["Ga", 0.5, 0.3333, 0.1696], ["Ga", 0.6667, 0.6667, 0.1696], ["Ga", 0.8333, 1.0, 0.1696], ["Ga", 0.6667, 0.1667, 0.1696], ["Ga", 0.8333, 0.5, 0.1696], ["Ga", 0.0, 0.8333, 0.1696], ["Ga", 1.0, 0.3333, 0.1696], ["N", 0.0, 0.5, 0.1835], ["N", 0.1667, 0.8333, 0.1835], ["N", 0.0, 0.0, 0.1835], ["N", 0.1667, 0.3333, 0.1835], ["N", 0.3333, 0.6667, 0.1835], ["N", 0.3333, 0.1667, 0.1835], ["N", 0.5, 0.5, 0.1835], ["N", 0.6667, 0.8333, 0.1835], ["N", 0.5, 0.0, 0.1835], ["N", 0.6667, 0.3333, 0.1835], ["N", 0.8333, 0.6667, 0.1835], ["N", 0.8333, 0.1667, 0.1835], ["Ga", 0.0, 0.5, 0.2261], ["Ga", 0.1667, 0.8333, 0.2261], ["Ga", 0.0, 0.0, 0.2261], ["Ga", 0.1667, 0.3333, 0.2261], ["Ga", 0.3333, 0.6667, 0.2261], ["Ga", 0.3333, 0.1667, 0.2261], ["Ga", 0.5, 0.5, 0.2261], ["Ga", 0.6667, 0.8333, 0.2261], ["Ga", 0.5, 0.0, 0.2261], ["Ga", 0.6667, 0.3333, 0.2261], ["Ga", 0.8333, 0.6667, 0.2261], ["Ga", 0.8333, 0.1667, 0.2261], ["N", 0.1667, 0.6667, 0.2401], ["N", 0.3333, 1.0, 0.2401], ["N", 0.1667, 0.1667, 0.2401], ["N", 0.3333, 0.5, 0.2401], ["N", 0.5, 0.8333, 0.2401], ["N", 0.5, 0.3333, 0.2401], ["N", 0.6667, 0.6667, 0.2401], ["N", 0.8333, 1.0, 0.2401], ["N", 0.6667, 0.1667, 0.2401], ["N", 0.8333, 0.5, 0.2401], ["N", 0.0, 0.8333, 0.2401], ["N", 1.0, 0.3333, 0.2401], ["H", 0.3333, 1.0, 0.2623], ["H", 0.1667, 0.1667, 0.2623], ["H", 0.3333, 0.5, 0.2623], ["H", 0.5, 0.8333, 0.2623], ["H", 0.6667, 0.6667, 0.2623], ["H", 0.6667, 0.1667, 0.2623], ["H", 0.8333, 0.5, 0.2623], ["H", 0.0, 0.8333, 0.2623], ["H", 1.0, 0.3333, 0.2623], ["N", 0.1615, 0.8375, 0.6544], ["Zr", 0.1599, 0.7422, 0.7852], ["N", 0.6146, 0.1097, 0.8568], ["O", 0.1878, 0.9786, 0.9088], ["O", 0.6124, 0.9164, 0.7465], ["O", 0.2499, 0.5234, 0.8634], ["N", 0.8299, 0.7041, 0.8384], ["O", 0.7495, 0.8264, 0.6993], ["O", 0.2227, 0.1458, 0.7873], ["O", 0.5088, 0.0167, 0.6496], ["O", 0.1638, 0.3601, 0.6492], ["O", 0.5883, 0.5231, 0.9057], ["O", 0.5766, 0.2728, 0.7025], ["Zr", 0.6692, 0.0286, 0.938], ["O", 0.4654, 0.4862, 0.96], ["Zr", 0.093, 0.3181, 0.8787], ["O", 0.4883, 0.3199, 0.754], ["Zr", 0.6722, 0.6046, 0.8102], ["Zr", 0.119, 0.4349, 0.7867], ["O", 0.1854, 0.5233, 0.7012], ["O", 0.7352, 0.2075, 0.9158], ["Zr", 0.5319, 0.8774, 0.8758], ["O", 0.1881, 0.6067, 0.8134], ["O", 0.1573, 0.3046, 0.8122], ["Zr", 0.8514, 0.0193, 0.6774], ["Zr", 0.4236, 0.5013, 0.879], ["Zr", 0.4709, 0.3554, 0.6775], ["O", 0.187, 0.8623, 0.9588], ["O", 0.3324, 0.3754, 0.7043], ["N", 0.8596, 0.7985, 0.9002], ["O", 0.434, 0.1672, 0.8113], ["Al", 0.1643, 0.0872, 0.8842], ["Al", 0.7814, 0.1709, 0.8353], ["O", 0.7196, 0.9391, 0.9036], ["O", 0.6395, 0.7507, 0.7878], ["Al", 0.6701, 0.6817, 0.6707], ["O", 0.7016, 0.4563, 0.7965], ["N", 0.776, 0.653, 0.7512], ["Zr", 0.671, 0.7619, 0.7403], ["O", 0.5253, 0.527, 0.6505], ["Al", 0.9804, 0.8669, 0.8237], ["N", 0.3739, 0.9281, 0.7767], ["Zr", 0.6565, 0.1819, 0.6755], ["O", 0.0167, 0.0041, 0.9585], ["Al", 0.7082, 0.9057, 0.8093], ["O", 0.0034, 0.8298, 0.6996], ["O", 0.5, 0.6949, 0.8967], ["Zr", 0.0194, 0.0982, 0.7835], ["Zr", 0.6783, 0.7304, 0.9241], ["O", 0.477, 0.9501, 0.9116], ["Zr", 0.7487, 0.1254, 0.754], ["O", 0.2898, 0.413, 0.9115], ["Zr", 0.0563, 0.5563, 0.7318], ["Zr", 0.5264, 0.3586, 0.937], ["O", 0.0148, 0.385, 0.9058], ["Zr", 0.1396, 0.02, 0.6761], ["O", 0.0664, 0.6616, 0.8605], ["O", 0.818, 0.7109, 0.9579], ["O", 0.6577, 0.8459, 0.9579], ["N", 0.6926, 0.3797, 0.9564], ["Al", 0.1669, 0.5025, 0.6634], ["O", 0.0606, 0.9709, 0.856], ["O", 0.47, 0.6582, 0.7267], ["O", 0.485, 0.2024, 0.9066], ["Zr", 0.8774, 0.4222, 0.9299], ["Al", 0.026, 0.1573, 0.9441], ["O", 0.8756, 0.3354, 0.819], ["Al", 0.214, 0.6543, 0.85], ["O", 0.3159, 0.6652, 0.65], ["O", 0.189, 0.3434, 0.7487], ["O", 0.0243, 0.5292, 0.6518], ["O", 0.2302, 0.0937, 0.7285], ["O", 0.9425, 0.2233, 0.7694], ["Zr", 0.0023, 0.8212, 0.9347], ["N", 0.1381, 0.757, 0.7394], ["O", 0.7586, 0.1323, 0.7073], ["Zr", 0.3262, 0.2802, 0.824], ["O", 0.9087, 0.161, 0.8587], ["Zr", 0.8846, 0.6239, 0.8756], ["N", 0.3264, 0.1741, 0.6558], ["O", 0.8121, 0.6681, 0.6506], ["N", 0.0564, 0.8506, 0.7894], ["O", 0.6639, 0.3318, 0.6499], ["Zr", 0.3591, 0.1218, 0.7642], ["Al", 0.3011, 0.4739, 0.9475], ["Zr", 0.3583, 0.0152, 0.934], ["O", 0.5135, 0.0226, 0.9631], ["O", 0.8848, 0.5224, 0.7068], ["N", 0.9856, 0.5168, 0.7731], ["O", 0.399, 0.9043, 0.7062], ["Al", 0.1897, 0.2293, 0.7219], ["O", 0.1603, 0.3119, 0.9614], ["Al", 0.8196, 0.3995, 0.7908], ["O", 0.9935, 0.4736, 0.9631], ["Zr", 0.4841, 0.018, 0.8191], ["O", 0.3676, 0.8314, 0.8465], ["N", 0.6762, 0.0536, 0.801], ["Zr", 0.6766, 0.4456, 0.7349], ["Zr", 0.8503, 0.9436, 0.8673], ["O", 0.3686, 0.1781, 0.9589], ["O", 0.6326, 0.544, 0.7002], ["O", 0.8664, 0.1466, 0.9586], ["Zr", 0.397, 0.8081, 0.7434], ["O", 0.8992, 0.9541, 0.7515], ["N", 0.9842, 0.9962, 0.6503], ["Zr", 0.9629, 0.6674, 0.6736], ["O", 0.674, 0.8292, 0.6506], ["O", 0.4844, 0.4816, 0.833], ["Al", 0.6396, 0.2293, 0.8871], ["O", 0.7284, 0.2942, 0.7576], ["Zr", 0.3443, 0.8481, 0.6667], ["Al", 0.3026, 0.5026, 0.7274], ["O", 0.0432, 0.1256, 0.6998], ["N", 0.2729, 0.2577, 0.8655], ["O", 0.3163, 0.6271, 0.9597], ["N", 0.2515, 0.601, 0.7572], ["N", 0.8998, 0.9791, 0.8151], ["O", 0.0517, 0.1372, 0.9054], ["N", 0.6597, 0.8553, 0.8472], ["Zr", 0.9759, 0.8156, 0.7455], ["O", 0.9631, 0.6329, 0.9179], ["O", 0.7608, 0.416, 0.8837], ["O", 0.8042, 0.1485, 0.651]]}, "structure_after_r2scan": {"lattice_angstrom": [[9.567, 5.524, 0.0], [-9.567, 5.524, 0.0], [0.0, 0.0, 45.94]], "sites_fractional": [["Ga", 0.0, 0.5012, 0.6108], ["Ga", 0.163, 0.8336, 0.6121], ["Ga", 0.9975, 0.0006, 0.6105], ["Ga", 0.1644, 0.3313, 0.6109], ["Ga", 0.3317, 0.6644, 0.6088], ["Ga", 0.3303, 0.1676, 0.6149], ["Ga", 0.5003, 0.5031, 0.6107], ["Ga", 0.6671, 0.8347, 0.6114], ["Ga", 0.5024, 0.0064, 0.6083], ["Ga", 0.6653, 0.3357, 0.6105], ["Ga", 0.8288, 0.6693, 0.6094], ["Ga", 0.8319, 0.1662, 0.6108], ["N", 0.1657, 0.6683, 0.5966], ["N", 0.3312, 0.0014, 0.5978], ["N", 0.1668, 0.167, 0.597], ["N", 0.3336, 0.5002, 0.5964], ["N", 0.4992, 0.8351, 0.5974], ["N", 0.497, 0.3336, 0.5977], ["N", 0.6645, 0.6684, 0.596], ["N", 0.8306, 0.0007, 0.5963], ["N", 0.6681, 0.1707, 0.5962], ["N", 0.8337, 0.5028, 0.5975], ["N", 0.9986, 0.8326, 0.5966], ["N", 0.9964, 0.3337, 0.5969], ["Ga", 0.1662, 0.6673, 0.5542], ["Ga", 0.3321, 0.0007, 0.5549], ["Ga", 0.1674, 0.1669, 0.5548], ["Ga", 0.3335, 0.4995, 0.5541], ["Ga", 0.5005, 0.8335, 0.5543], ["Ga", 0.4986, 0.3326, 0.555], ["Ga", 0.6662, 0.6669, 0.5539], ["Ga", 0.8331, 0.0002, 0.5543], ["Ga", 0.6677, 0.1677, 0.5539], ["Ga", 0.8336, 0.5003, 0.5545], ["Ga", 0.0003, 0.8335, 0.5543], ["Ga", 0.9995, 0.3332, 0.5545], ["N", 0.0, 0.5, 0.5403], ["N", 0.1667, 0.8333, 0.5403], ["N", 0.0, 0.0, 0.5403], ["N", 0.1667, 0.3333, 0.5403], ["N", 0.3333, 0.6667, 0.5403], ["N", 0.3333, 0.1667, 0.5403], ["N", 0.5, 0.5, 0.5403], ["N", 0.6667, 0.8333, 0.5403], ["N", 0.5, 0.0, 0.5403], ["N", 0.6667, 0.3333, 0.5403], ["N", 0.8333, 0.6667, 0.5403], ["N", 0.8333, 0.1667, 0.5403], ["Ga", 0.0, 0.5, 0.4977], ["Ga", 0.1667, 0.8333, 0.4977], ["Ga", 0.0, 0.0, 0.4977], ["Ga", 0.1667, 0.3333, 0.4977], ["Ga", 0.3333, 0.6667, 0.4977], ["Ga", 0.3333, 0.1667, 0.4977], ["Ga", 0.5, 0.5, 0.4977], ["Ga", 0.6667, 0.8333, 0.4977], ["Ga", 0.5, 0.0, 0.4977], ["Ga", 0.6667, 0.3333, 0.4977], ["Ga", 0.8333, 0.6667, 0.4977], ["Ga", 0.8333, 0.1667, 0.4977], ["N", 0.1667, 0.6667, 0.4837], ["N", 0.3333, 1.0, 0.4837], ["N", 0.1667, 0.1667, 0.4837], ["N", 0.3333, 0.5, 0.4837], ["N", 0.5, 0.8333, 0.4837], ["N", 0.5, 0.3333, 0.4837], ["N", 0.6667, 0.6667, 0.4837], ["N", 0.8333, 1.0, 0.4837], ["N", 0.6667, 0.1667, 0.4837], ["N", 0.8333, 0.5, 0.4837], ["N", 0.0, 0.8333, 0.4837], ["N", 1.0, 0.3333, 0.4837], ["Ga", 0.1667, 0.6667, 0.4411], ["Ga", 0.3333, 1.0, 0.4411], ["Ga", 0.1667, 0.1667, 0.4411], ["Ga", 0.3333, 0.5, 0.4411], ["Ga", 0.5, 0.8333, 0.4411], ["Ga", 0.5, 0.3333, 0.4411], ["Ga", 0.6667, 0.6667, 0.4411], ["Ga", 0.8333, 1.0, 0.4411], ["Ga", 0.6667, 0.1667, 0.4411], ["Ga", 0.8333, 0.5, 0.4411], ["Ga", 0.0, 0.8333, 0.4411], ["Ga", 1.0, 0.3333, 0.4411], ["N", 0.0, 0.5, 0.4272], ["N", 0.1667, 0.8333, 0.4272], ["N", 0.0, 0.0, 0.4272], ["N", 0.1667, 0.3333, 0.4272], ["N", 0.3333, 0.6667, 0.4272], ["N", 0.3333, 0.1667, 0.4272], ["N", 0.5, 0.5, 0.4272], ["N", 0.6667, 0.8333, 0.4272], ["N", 0.5, 0.0, 0.4272], ["N", 0.6667, 0.3333, 0.4272], ["N", 0.8333, 0.6667, 0.4272], ["N", 0.8333, 0.1667, 0.4272], ["Ga", 0.0, 0.5, 0.3846], ["Ga", 0.1667, 0.8333, 0.3846], ["Ga", 0.0, 0.0, 0.3846], ["Ga", 0.1667, 0.3333, 0.3846], ["Ga", 0.3333, 0.6667, 0.3846], ["Ga", 0.3333, 0.1667, 0.3846], ["Ga", 0.5, 0.5, 0.3846], ["Ga", 0.6667, 0.8333, 0.3846], ["Ga", 0.5, 0.0, 0.3846], ["Ga", 0.6667, 0.3333, 0.3846], ["Ga", 0.8333, 0.6667, 0.3846], ["Ga", 0.8333, 0.1667, 0.3846], ["N", 0.1667, 0.6667, 0.3707], ["N", 0.3333, 1.0, 0.3707], ["N", 0.1667, 0.1667, 0.3707], ["N", 0.3333, 0.5, 0.3707], ["N", 0.5, 0.8333, 0.3707], ["N", 0.5, 0.3333, 0.3707], ["N", 0.6667, 0.6667, 0.3707], ["N", 0.8333, 1.0, 0.3707], ["N", 0.6667, 0.1667, 0.3707], ["N", 0.8333, 0.5, 0.3707], ["N", 0.0, 0.8333, 0.3707], ["N", 1.0, 0.3333, 0.3707], ["H", 0.3333, 1.0, 0.3485], ["H", 0.1667, 0.1667, 0.3485], ["H", 0.3333, 0.5, 0.3485], ["H", 0.5, 0.8333, 0.3485], ["H", 0.6667, 0.6667, 0.3485], ["H", 0.6667, 0.1667, 0.3485], ["H", 0.8333, 0.5, 0.3485], ["H", 0.0, 0.8333, 0.3485], ["H", 1.0, 0.3333, 0.3485], ["Ga", 0.0022, 0.5, 0.0017], ["Ga", 0.1713, 0.8338, 0.9998], ["Ga", 0.0016, 0.9955, 0.9994], ["Ga", 0.165, 0.3285, 0.0022], ["Ga", 0.3312, 0.662, 0.998], ["Ga", 0.3379, 0.1673, 0.9998], ["Ga", 0.4958, 0.4971, 0.0009], ["Ga", 0.6645, 0.8313, 0.9992], ["Ga", 0.5036, 0.0027, 0.0033], ["Ga", 0.6752, 0.34, 0.9971], ["Ga", 0.829, 0.6668, 0.9982], ["Ga", 0.8423, 0.1668, 0.0001], ["N", 0.1699, 0.6683, 0.0138], ["N", 0.3347, 0.001, 0.0146], ["N", 0.1685, 0.1621, 0.0139], ["N", 0.3308, 0.4963, 0.0148], ["N", 0.4984, 0.8304, 0.0136], ["N", 0.5043, 0.3337, 0.0135], ["N", 0.6634, 0.665, 0.0132], ["N", 0.8344, 0.9958, 0.0136], ["N", 0.6763, 0.1724, 0.0132], ["N", 0.8358, 0.5056, 0.0138], ["N", 0.0006, 0.8298, 0.0129], ["N", 0.0015, 0.331, 0.0153], ["Ga", 0.1678, 0.6673, 0.0562], ["Ga", 0.3328, 0.0002, 0.0568], ["Ga", 0.1671, 0.1658, 0.0564], ["Ga", 0.3331, 0.5, 0.0567], ["Ga", 0.4994, 0.8318, 0.0562], ["Ga", 0.501, 0.3334, 0.056], ["Ga", 0.6666, 0.6666, 0.0561], ["Ga", 0.8334, 0.9993, 0.0562], ["Ga", 0.6692, 0.1691, 0.0561], ["Ga", 0.833, 0.501, 0.056], ["Ga", 0.9998, 0.8324, 0.0558], ["Ga", 0.9999, 0.3328, 0.0572], ["N", 0.0, 0.5, 0.0705], ["N", 0.1667, 0.8333, 0.0705], ["N", 0.0, 0.0, 0.0705], ["N", 0.1667, 0.3333, 0.0705], ["N", 0.3333, 0.6667, 0.0705], ["N", 0.3333, 0.1667, 0.0705], ["N", 0.5, 0.5, 0.0705], ["N", 0.6667, 0.8333, 0.0705], ["N", 0.5, 0.0, 0.0705], ["N", 0.6667, 0.3333, 0.0705], ["N", 0.8333, 0.6667, 0.0705], ["N", 0.8333, 0.1667, 0.0705], ["Ga", 0.0, 0.5, 0.1131], ["Ga", 0.1667, 0.8333, 0.1131], ["Ga", 0.0, 0.0, 0.1131], ["Ga", 0.1667, 0.3333, 0.1131], ["Ga", 0.3333, 0.6667, 0.1131], ["Ga", 0.3333, 0.1667, 0.1131], ["Ga", 0.5, 0.5, 0.1131], ["Ga", 0.6667, 0.8333, 0.1131], ["Ga", 0.5, 0.0, 0.1131], ["Ga", 0.6667, 0.3333, 0.1131], ["Ga", 0.8333, 0.6667, 0.1131], ["Ga", 0.8333, 0.1667, 0.1131], ["N", 0.1667, 0.6667, 0.127], ["N", 0.3333, 1.0, 0.127], ["N", 0.1667, 0.1667, 0.127], ["N", 0.3333, 0.5, 0.127], ["N", 0.5, 0.8333, 0.127], ["N", 0.5, 0.3333, 0.127], ["N", 0.6667, 0.6667, 0.127], ["N", 0.8333, 1.0, 0.127], ["N", 0.6667, 0.1667, 0.127], ["N", 0.8333, 0.5, 0.127], ["N", 0.0, 0.8333, 0.127], ["N", 1.0, 0.3333, 0.127], ["Ga", 0.1667, 0.6667, 0.1696], ["Ga", 0.3333, 1.0, 0.1696], ["Ga", 0.1667, 0.1667, 0.1696], ["Ga", 0.3333, 0.5, 0.1696], ["Ga", 0.5, 0.8333, 0.1696], ["Ga", 0.5, 0.3333, 0.1696], ["Ga", 0.6667, 0.6667, 0.1696], ["Ga", 0.8333, 1.0, 0.1696], ["Ga", 0.6667, 0.1667, 0.1696], ["Ga", 0.8333, 0.5, 0.1696], ["Ga", 0.0, 0.8333, 0.1696], ["Ga", 1.0, 0.3333, 0.1696], ["N", 0.0, 0.5, 0.1835], ["N", 0.1667, 0.8333, 0.1835], ["N", 0.0, 0.0, 0.1835], ["N", 0.1667, 0.3333, 0.1835], ["N", 0.3333, 0.6667, 0.1835], ["N", 0.3333, 0.1667, 0.1835], ["N", 0.5, 0.5, 0.1835], ["N", 0.6667, 0.8333, 0.1835], ["N", 0.5, 0.0, 0.1835], ["N", 0.6667, 0.3333, 0.1835], ["N", 0.8333, 0.6667, 0.1835], ["N", 0.8333, 0.1667, 0.1835], ["Ga", 0.0, 0.5, 0.2261], ["Ga", 0.1667, 0.8333, 0.2261], ["Ga", 0.0, 0.0, 0.2261], ["Ga", 0.1667, 0.3333, 0.2261], ["Ga", 0.3333, 0.6667, 0.2261], ["Ga", 0.3333, 0.1667, 0.2261], ["Ga", 0.5, 0.5, 0.2261], ["Ga", 0.6667, 0.8333, 0.2261], ["Ga", 0.5, 0.0, 0.2261], ["Ga", 0.6667, 0.3333, 0.2261], ["Ga", 0.8333, 0.6667, 0.2261], ["Ga", 0.8333, 0.1667, 0.2261], ["N", 0.1667, 0.6667, 0.2401], ["N", 0.3333, 1.0, 0.2401], ["N", 0.1667, 0.1667, 0.2401], ["N", 0.3333, 0.5, 0.2401], ["N", 0.5, 0.8333, 0.2401], ["N", 0.5, 0.3333, 0.2401], ["N", 0.6667, 0.6667, 0.2401], ["N", 0.8333, 1.0, 0.2401], ["N", 0.6667, 0.1667, 0.2401], ["N", 0.8333, 0.5, 0.2401], ["N", 0.0, 0.8333, 0.2401], ["N", 1.0, 0.3333, 0.2401], ["H", 0.3333, 1.0, 0.2623], ["H", 0.1667, 0.1667, 0.2623], ["H", 0.3333, 0.5, 0.2623], ["H", 0.5, 0.8333, 0.2623], ["H", 0.6667, 0.6667, 0.2623], ["H", 0.6667, 0.1667, 0.2623], ["H", 0.8333, 0.5, 0.2623], ["H", 0.0, 0.8333, 0.2623], ["H", 1.0, 0.3333, 0.2623], ["N", 0.1603, 0.8316, 0.6551], ["Zr", 0.1527, 0.73, 0.7856], ["N", 0.6105, 0.0976, 0.8578], ["O", 0.1872, 0.973, 0.9092], ["O", 0.6091, 0.906, 0.7475], ["O", 0.2495, 0.517, 0.8639], ["N", 0.8291, 0.6875, 0.8372], ["O", 0.7491, 0.8194, 0.6998], ["O", 0.2204, 0.1338, 0.7887], ["O", 0.5101, 0.0132, 0.6503], ["O", 0.1605, 0.3546, 0.6493], ["O", 0.5882, 0.5184, 0.9057], ["O", 0.5793, 0.2661, 0.7035], ["Zr", 0.6671, 0.0224, 0.9383], ["O", 0.4639, 0.4809, 0.9601], ["Zr", 0.0954, 0.3138, 0.8788], ["O", 0.4831, 0.3062, 0.7541], ["Zr", 0.6764, 0.5954, 0.8081], ["Zr", 0.1258, 0.4291, 0.7864], ["O", 0.1829, 0.5136, 0.7017], ["O", 0.7336, 0.2011, 0.9162], ["Zr", 0.5315, 0.8722, 0.8762], ["O", 0.1905, 0.5998, 0.8134], ["O", 0.1607, 0.2992, 0.813], ["Zr", 0.8501, 0.0129, 0.6779], ["Zr", 0.4263, 0.4966, 0.8785], ["Zr", 0.4752, 0.3499, 0.6781], ["O", 0.1853, 0.8582, 0.9592], ["O", 0.3321, 0.3648, 0.7047], ["N", 0.8581, 0.7914, 0.9001], ["O", 0.4357, 0.1583, 0.8114], ["Al", 0.1657, 0.0808, 0.8842], ["Al", 0.7774, 0.1638, 0.8361], ["O", 0.7194, 0.9329, 0.9046], ["O", 0.6382, 0.7425, 0.7887], ["Al", 0.6689, 0.6746, 0.6715], ["O", 0.7011, 0.4469, 0.7907], ["N", 0.7766, 0.6497, 0.7523], ["Zr", 0.6685, 0.7536, 0.7406], ["O", 0.5248, 0.5211, 0.6512], ["Al", 0.978, 0.8563, 0.8244], ["N", 0.3696, 0.9165, 0.7778], ["Zr", 0.6586, 0.1773, 0.6763], ["O", 0.0159, 0.0012, 0.9586], ["Al", 0.7073, 0.8957, 0.8107], ["O", 0.0018, 0.8207, 0.7001], ["O", 0.4977, 0.6878, 0.8973], ["Zr", 0.0193, 0.0915, 0.7853], ["Zr", 0.6768, 0.7262, 0.9239], ["O", 0.4758, 0.9423, 0.9126], ["Zr", 0.7522, 0.113, 0.7546], ["O", 0.291, 0.4065, 0.9111], ["Zr", 0.0542, 0.5487, 0.7319], ["Zr", 0.5255, 0.3536, 0.9368], ["O", 0.0159, 0.3736, 0.9073], ["Zr", 0.1389, 0.0119, 0.6763], ["O", 0.0669, 0.6544, 0.8606], ["O", 0.8202, 0.7088, 0.9582], ["O", 0.656, 0.8407, 0.9585], ["N", 0.6913, 0.3757, 0.9565], ["Al", 0.1651, 0.497, 0.6639], ["O", 0.0587, 0.9604, 0.8568], ["O", 0.4689, 0.6465, 0.7273], ["O", 0.4842, 0.1954, 0.9071], ["Zr", 0.8776, 0.4158, 0.9298], ["Al", 0.0252, 0.1539, 0.9437], ["O", 0.8608, 0.3299, 0.8214], ["Al", 0.2141, 0.6469, 0.8499], ["O", 0.3137, 0.6596, 0.6504], ["O", 0.1881, 0.3324, 0.7491], ["O", 0.0223, 0.5237, 0.6523], ["O", 0.2239, 0.0803, 0.7295], ["O", 0.9423, 0.217, 0.7724], ["Zr", 0.0012, 0.8157, 0.9342], ["N", 0.1337, 0.7486, 0.7404], ["O", 0.7573, 0.1191, 0.7075], ["Zr", 0.3305, 0.274, 0.824], ["O", 0.9083, 0.1587, 0.8594], ["Zr", 0.8837, 0.6154, 0.8754], ["N", 0.3267, 0.1669, 0.6566], ["O", 0.8111, 0.6626, 0.6509], ["N", 0.0547, 0.8425, 0.79], ["O", 0.6606, 0.3264, 0.6506], ["Zr", 0.3544, 0.1081, 0.7649], ["Al", 0.3005, 0.4694, 0.9467], ["Zr", 0.3577, 0.0099, 0.9342], ["O", 0.5132, 0.0201, 0.9636], ["O", 0.8824, 0.5129, 0.7075], ["N", 0.9871, 0.5028, 0.7734], ["O", 0.3953, 0.8924, 0.7067], ["Al", 0.1887, 0.2191, 0.7222], ["O", 0.1596, 0.3084, 0.9612], ["Al", 0.8187, 0.3859, 0.7902], ["O", 0.9897, 0.4679, 0.9636], ["Zr", 0.4833, 0.0077, 0.8192], ["O", 0.3677, 0.8224, 0.8471], ["N", 0.677, 0.0444, 0.8019], ["Zr", 0.6753, 0.4345, 0.7375], ["Zr", 0.8548, 0.9456, 0.8681], ["O", 0.3683, 0.1742, 0.9592], ["O", 0.6341, 0.5365, 0.7008], ["O", 0.8658, 0.1435, 0.9589], ["Zr", 0.3943, 0.7978, 0.7443], ["O", 0.8952, 0.9496, 0.753], ["N", 0.9855, 0.9916, 0.6507], ["Zr", 0.958, 0.6579, 0.6744], ["O", 0.6736, 0.8235, 0.6512], ["O", 0.4908, 0.4751, 0.8329], ["Al", 0.6377, 0.2216, 0.8875], ["O", 0.7289, 0.2787, 0.7573], ["Zr", 0.3455, 0.8437, 0.667], ["Al", 0.3006, 0.4924, 0.7275], ["O", 0.0401, 0.1156, 0.7006], ["N", 0.276, 0.2516, 0.8657], ["O", 0.3142, 0.621, 0.9597], ["N", 0.2517, 0.5917, 0.7572], ["N", 0.8993, 0.9705, 0.8168], ["O", 0.0514, 0.1305, 0.9051], ["N", 0.6635, 0.8507, 0.8488], ["Zr", 0.9755, 0.8134, 0.746], ["O", 0.963, 0.6269, 0.9179], ["O", 0.7591, 0.4086, 0.8846], ["O", 0.8055, 0.1449, 0.6513]]}, "definitions": "The barrier for holes is the channel's valence edge less the insulator's, and that for electrons is the insulator's conduction edge less the channel's. By our own rule, the glass's valence edge passes over one filled level for every 20 anions, which in oxides usually puts it 0.2 to 0.7 eV under the highest, and with nitrogen can put it further. Its conduction edge passes over up to as many empty levels that are spread over fewer than ten atoms.", "run_times": ["r²SCAN and HSE06 on the channel's crystal (4 atoms): 11 s on 16 vCPUs (Intel Xeon).", "melt, quench and vibrations of the glass with PET-MAD, 6 runs (107 atoms): 2,417 to 2,640 s each on 4 vCPUs (AMD EPYC).", "r²SCAN relaxation of the glass in the DFT code, 6 runs (107 atoms): 113 to 660 s each on 16 vCPUs (AMD EPYC, Intel Xeon).", "levels of the glass in the DFT code, once with HSE06 and twice with dielectric-dependent PBE0, 6 runs (107 atoms): 195 to 396 s each on 16 vCPUs (AMD EPYC).", "melt and quench of the insulator on the channel with PET-MAD, 10 runs (291 atoms): 698 to 1,657 s each on 16 vCPUs (AMD EPYC, Intel Xeon).", "r²SCAN relaxation of the stack in the DFT code, 10 runs (381 atoms): 311 to 2,048 s each on 16 vCPUs (AMD EPYC, Intel Xeon)."]}